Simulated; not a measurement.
{"formula": "Cr3MnNi12", "space_group": "P4/mmm", "property": "magnetocrystalline anisotropy and orbital moments", "method": {"name": "r²SCAN with spin–orbit coupling, in the projected form, by second variation, summed by tetrahedra", "program": "dft", "known_error": "On 20 ferromagnetic metals in our tests, given their measured structures and orders, it had the measured easy direction for 16 and the anisotropy constant within a factor of two for 10, but another order can reverse its sign. r²SCAN has no unique form for spins that can tilt. On 60 random magnets with small cells, in the DFT code but with smearing, older PAW data and coarser k-meshes, the spin–orbit part in its multicollinear form, which we trust less, differed from the projected form's by a median of 21%, and had the other sign for 6. In the projected form, second variation came within 10% of self-consistent runs for 56 of the 58 of those that had both."}, "notes": ["The anisotropy field is 2K/M, the magnetic hardness is √(K/μ₀M²), and the bound on the energy product is for a coercivity as large as that field.", "The anisotropy is for 0 K, and includes the dipolar energy. We haven't tested the orbital moments against measurements.", "An element's sites are numbered as they come in the structure.", "The remaining notes are on the crystal's structure and ground state.", "r²SCAN puts the magnetic metals Cr, Fe and Co too low in energy beside many of their compounds, so one that has been made can seem unstable, most of all where that element is among its competing phases.", "r²SCAN can give a metal moments that are too large, or that the real one lacks, and can choose the wrong order."], "structure": {"cell": {"a": 3.531, "c": 14.139}, "sites": [["Cr", "1a", 0, 0, 0], ["Cr", "2g", 0, 0, 0.2491], ["Mn", "1b", 0, 0, 0.5], ["Ni", "1c", 0.5, 0.5, 0], ["Ni", "1d", 0.5, 0.5, 0.5], ["Ni", "2h", 0.5, 0.5, 0.2488], ["Ni", "4i", 0, 0.5, 0.1251], ["Ni", "4i", 0, 0.5, 0.3737]], "relaxed_in": "r²SCAN", "starting_structure": "a calculated one from the Alexandria database"}, "values": {"anisotropy_constant_MJ_per_m3": 0.22, "anisotropy_energy_meV_per_magnetic_atom": 0.026, "easy_axis": "c", "direction_is_clear_of_the_k_point_error": true, "anisotropy_field_T": 0.56, "magnetic_hardness_parameter": 0.54, "bound_on_the_energy_product_kJ_per_m3": 187, "spin_magnetisation_T": 0.97, "orbital_moments_μB": {"spins along c": {"Cr1": 0.007, "Cr2": 0.009, "Mn": 0.014, "Ni1": 0.016, "Ni2": 0.035, "Ni3": 0.003, "Ni4": -0.011, "Ni5": 0.025}, "spins along a": {"Cr1": 0.007, "Cr2": 0.007, "Mn": 0.014, "Ni1": 0.017, "Ni2": 0.037, "Ni3": 0.009, "Ni4": -0.01, "Ni5": 0.024}}}, "ground_state": {"method": "r²SCAN", "program": "dft", "energy_above_hull_meV_per_atom": 23, "magnetic_order": "ferromagnetic"}, "notes_on_the_results": {"notes": ["Spin–orbit coupling is added to the collinear state by second variation. In r²SCAN the spin moments within atomic spheres are Cr1 2.58, Cr2 2.41, Mn 3.57, Ni1 −0.04, Ni2 0.75, Ni3 0.31, Ni4 0.04, Ni5 0.56 μB. The magnetic atoms are taken to be those of Cr1, Cr2, Mn, Ni2 and Ni5.", "The easy axis is c. Spins at right angles to it, along a, cost 0.0263 meV per magnetic atom more, so K = 0.215 MJ/m³, to within about 0.039 from the k-points and how they are summed.", "In meV per magnetic atom, the energy along a less that along c is made of +0.0288 from spin–orbit coupling in second variation with smearing, +0.0021 from removing the smearing and −0.0045 from the dipolar fields between the atoms (without a sample's shape). Half the change in each element's spin–orbit energy is Cr −0.0041, Mn −0.0001, Ni +0.0324. That splits what two elements cause together equally between them, and would add up to the first part if second order were exact.", "Orbital moments are means over a site's atoms, projected on orthogonalised (Löwdin) atomic orbitals, in second variation, and positive where parallel to the atom's spin.", "The dipolar part is summed over the spin density of the run without spin–orbit coupling. It leaves out each atom's field on itself, taking an atom to be all the points that lie nearest to it.", "In its projected form, r²SCAN sees the spin density only along the direction that is being tested, so a tilt of the spins away from that direction has no exchange field.", "The finest k-mesh has 2,904 points. The directions' energies are summed on it by tetrahedra, which have no smearing but converge more slowly with the k-mesh. The density, the spin and orbital moments and the elements' shares have a Gaussian smearing of 0.1 eV. The PAW data and the cutoff, of 528 eV, are the defaults of the DFT code."]}, "run_times": {"this_property": ["r²SCAN single point (16 atoms, 363 k-points, spin-polarised): 46 s on 8 vCPUs (Intel Xeon).", "NumPy and SciPy, dipolar sum over the spin density: 6 s on 8 vCPUs (Intel Xeon).", "r²SCAN single point with force-theorem magnetic anisotropy, continued from the converged state (16 atoms, 363 k-points, 2,904-point k-mesh for the non-self-consistent bands, spin-polarised): 8.3 min on 8 vCPUs (Intel Xeon).", "Together these used 73 vCPU-minutes."]}}